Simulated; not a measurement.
{"formula": "Cu2Mg7O9", "space_group": "P-1", "property": "lattice thermal conductivity", "of": {"temperature_K": 600}, "method": {"name": "the phonons' Boltzmann equation with three-phonon, four-phonon and isotope scattering but none by spins, and wave-like tunnelling between branches, on forces from r²SCAN", "program": "The DFT code, phono3py 4.13 and FourPhonon 1.3, with our own scripts for the force constants", "known_error": "In our test of r²SCAN near 300 K on 44 crystals that are bonded in three dimensions, it lay typically 13% above single crystals' measured values and 50% above polycrystals', and one in ten was off by a factor of 2. None of those was a metal or a magnet, or held hydrogen."}, "notes": ["The crystal is taken as perfectly ordered, and any mixing of its elements on one kind of site, as in a solid solution, would usually lower the conductivity, and greatly if their masses differ widely.", "The conductivity is a mean over directions, for the perfect lattice as it is at 0 K, whether or not that survives to this temperature.", "The force constants were fitted to the forces in 70 randomly displaced supercells, with Born charges found by perturbation theory with PBEsol+U, on the crystal as relaxed in that, with a U of 7 eV on Cu.", "The forces are those of the antiferromagnetic state that was calculated, at 0 K. Heat that the spins carry is left out, and so is their scattering of phonons. That scattering would lower the lattice's part, above all where the spins are disordered. In our test at 300 K, MnF₂, MnO and MnTe, and NiO and Fe₂O₃ with a U, came out at 0.7 to 1.4 times their measured conductivities, but Cr₂O₃ at 3.4 times.", "The strongest bonds set the cubic forces' share, which says little of a loosely held atom.", "The carriers' medians are weighted by the heat that each mode carries, and that of the free path needn't be the product of the other two. These medians follow whichever modes still carry the heat, so more scattering can raise them.", "Branches are counted from the lowest at each wavevector.", "The phonons' mesh has 375 wavevectors, and a listed mode's share of the heat is that of all its equivalent wavevectors together. The modes nearest Γ also stand for the longer waves that the mesh misses, so their shares, and those of the lowest frequencies, depend on the mesh.", "Tunnelling between branches is in the conductivity, and is left out of the shares of the heat and of the medians.", "This cell is nearly made up of copies of a smaller one, whose branches it folds together, so tunnelling's share isn't settled. In our test, on structures that a learned potential relaxed and with its forces, practically pure MgO, Si and AlN in cells of 16 to 64 atoms got 11 to 25% less conductivity than in their own cells, and up to 22% of it counted as tunnelling, against under 1%.", "An element's sites are numbered in the order in which the structure lists them.", "The heat capacity and the diffusivity too are the vibrations' alone.", "Wavevectors q are in the reciprocal axes of the conventional cell.", "The remaining notes are on the crystal's structure and ground state.", "r²SCAN can choose the wrong magnetic order, or give one to a crystal that really has none."], "caution": "The crystal's structure or ground state is in some doubt; see the notes after the results.", "structure": {"cell": {"a": 3.015, "b": 7.309, "c": 7.769, "alpha": 90.78, "beta": 98.83, "gamma": 93.35}, "sites": [["Cu", "2i", 0.1089, 0.6661, 0.2222], ["Mg", "1a", 0, 0, 0], ["Mg", "2i", 0.2341, 0.3334, 0.4474], ["Mg", "2i", 0.337, 0.0022, 0.6701], ["Mg", "2i", 0.4321, 0.6674, 0.8875], ["O", "1c", 0, 0.5, 0], ["O", "2i", 0.122, 0.1654, 0.2243], ["O", "2i", 0.2166, 0.8338, 0.442], ["O", "2i", 0.2824, 0.5081, 0.6632], ["O", "2i", 0.4987, 0.838, 0.1052]], "relaxed_in": "r²SCAN", "starting_structure": "a calculated one from the Alexandria database"}, "values": {"conductivity_W_per_m_K": 5.9, "conductivity_by_axis_W_per_m_K": {"a": 6.6, "b": 5.4, "c": 5.8}, "principal_conductivities_W_per_m_K": [4.7, 5.6, 7.3], "isotopically_pure_conductivity_W_per_m_K": 5.9, "conductivity_in_100_nm_grains_W_per_m_K": 4.8, "conductivity_by_axis_within_one_100_nm_grain_W_per_m_K": {"a": 5.4, "b": 4.2, "c": 4.8}, "frequency_below_which_heat_is_carried_in_100_nm_grains_cm-1": {"50%": 122, "90%": 398}, "percent_of_heat_by_the_lowest_three_branches_in_100_nm_grains": 60, "lattice_thermal_diffusivity_mm2_per_s": 1.4, "isochoric_heat_capacity_MJ_per_m3_K": 4.11, "heat_carriers": {"median_free_path_nm": 17, "median_speed_km_per_s": 4.6, "median_lifetime_ps": 3.3, "percent_of_heat_capacity_that_carries_half_the_heat": 0.52}, "frequency_below_which_heat_is_carried_cm-1": {"50%": 104, "90%": 363}, "percent_of_heat_by_frequency_cm-1": {"0 to 50": 7, "50 to 100": 41, "100 to 150": 21, "150 to 200": 7, "200 to 250": 4, "250 to 300": 5, "300 to 350": 4, "350 to 400": 3, "400 to 450": 3, "over 450": 5}, "percent_of_heat_by_branch": {"1": 14, "2": 34, "3": 21, "4": 3, "5": 2, "6": 2, "7 to 54": 25}, "modes_that_carry_the_most_heat": [{"branch": 3, "at": "q = (0, 1/5, 0)", "equivalent_wavevectors": 2, "frequency_cm-1": 81, "speed_km_per_s": 8.8, "lifetime_ps": 10.0, "percent_of_heat": 4.5}, {"branch": 2, "at": "q = (1/15, 0, 0)", "equivalent_wavevectors": 2, "frequency_cm-1": 39, "speed_km_per_s": 5.3, "lifetime_ps": 32, "percent_of_heat": 3.9}, {"branch": 2, "at": "q = (1/15, −1/5, 0)", "equivalent_wavevectors": 2, "frequency_cm-1": 59, "speed_km_per_s": 5.0, "lifetime_ps": 26, "percent_of_heat": 3.1}, {"branch": 2, "at": "q = (1/15, 1/5, −1/5)", "equivalent_wavevectors": 2, "frequency_cm-1": 80, "speed_km_per_s": 5.5, "lifetime_ps": 22, "percent_of_heat": 2.9}, {"branch": 3, "at": "q = (0, 0, 1/5)", "equivalent_wavevectors": 2, "frequency_cm-1": 77, "speed_km_per_s": 8.7, "lifetime_ps": 6.0, "percent_of_heat": 2.4}, {"branch": 3, "at": "q = (1/15, 0, 0)", "equivalent_wavevectors": 2, "frequency_cm-1": 62, "speed_km_per_s": 8.1, "lifetime_ps": 8.3, "percent_of_heat": 2.4}, {"branch": 2, "at": "q = (1/15, 0, 1/5)", "equivalent_wavevectors": 2, "frequency_cm-1": 67, "speed_km_per_s": 5.4, "lifetime_ps": 19, "percent_of_heat": 2.3}, {"branch": 2, "at": "q = (0, 1/5, −1/5)", "equivalent_wavevectors": 2, "frequency_cm-1": 67, "speed_km_per_s": 5.5, "lifetime_ps": 15, "percent_of_heat": 2.1}], "heat_capacity_weighted_anharmonic_linewidth_percent_of_frequency": 3.5, "cubic_forces_at_classical_thermal_displacements_percent_of_harmonic": 20, "four_phonon_percent_of_heat_carrying_phonons_scattering": 13, "tunnelling_percent_of_conductivity": null}, "ground_state": {"method": "r²SCAN", "program": "dft", "energy_above_hull_meV_per_atom": 47, "magnetic_order": "antiferromagnetic"}, "notes_on_the_results": {"notes": ["The direction of the lowest principal value lies 46° from b.", "The conductivity would be 17% higher without four-phonon scattering, and unchanged in the relaxation-time approximation.", "Our own correction for the longest sound waves, which phono3py's mesh samples poorly, gives 12% of the conductivity.", "The grains' walls are taken to scatter every phonon. The conductivity in grains includes 1.2 W/(m K) of tunnelling, which was calculated again with the walls' scattering added to the modes' widths. The values by axis within one grain include tunnelling.", "Tunnelling isn't calculated again for the mean values without four-phonon scattering and with one isotope of each element, but is held at 1.2 W/(m K).", "By the fitted force constants, the lowest optical mode at Γ is 136 cm⁻¹, moving the atoms mostly along a, with 97% of its kinetic energy on Cu; and the lowest mode of the waves that double the cell, at q = (0, 0, 1/2), is 96 cm⁻¹, with 48% of its kinetic energy on Cu, 29% on Mg (16% on Mg4) and 23% on O. A mode can be low because its atoms are heavy, so these shares needn't show which atom is held most loosely.", "A separate calculation of its harmonic spectrum, by frozen waves, found no imaginary mode at its own wavevectors.", "The remaining notes are on the crystal's structure and ground state.", "The crystal's relaxation began in space group C2/m with 18 atoms in the primitive cell, and didn't keep that symmetry.", "Against the structure on which the magnetic orders were first compared, the lowest one's relaxation strains the crystal by up to 4.7% and shifts atoms by up to 0.16 Å.", "Without a U, the gap in r²SCAN of a compound with moments on an open d shell can be several times too narrow."]}, "run_times": {"this_property": ["Drawing of randomly displaced supercells: 6 s on 4 vCPUs (AMD EPYC).", "r²SCAN single point, 74 runs (spin-polarised): from 44 s (108 atoms, 6 k-points) to 4.0 min (180 atoms, 9 k-points) on 16 vCPUs, summing to 1.9 h.", "PBEsol+U single point, 4 runs (spin-polarised): from 20 s (36 atoms, 36 k-points) to 84 s (36 atoms, 120 k-points) on 16 vCPUs (AMD EPYC), summing to 2.7 min.", "PBEsol+U search for the lowest filling of the orbitals (36 atoms, 8 k-points, spin-polarised, light settings): 1.9 min on 4 vCPUs (AMD EPYC).", "PBEsol+U relaxation (36 atoms, 36 k-points, spin-polarised, 6 steps): 44 s on 16 vCPUs (AMD EPYC).", "PBEsol+U single point with band energies, 3 runs (18 atoms, 240 k-points, spin-polarised): from 31 s (bands at 15 k-points) to 53 s (bands at 202 k-points) on 16 vCPUs (AMD EPYC), summing to 2.2 min.", "PBEsol+U DFPT permittivity and Born charges with their ground state (18 atoms, 96 k-points, 384-point k-mesh for the field's response in a reduced basis, spin-polarised): 5.3 min on 32 vCPUs (Intel Xeon).", "phono3py and FourPhonon, phonon Boltzmann transport with three-phonon scattering and randomly sampled four-phonon processes, after a fit of force constants to given forces (18 atoms, 375 three-phonon q-points): 12 min on 16 vCPUs (Intel Xeon).", "Together these used 37 vCPU-hours."]}}